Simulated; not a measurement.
{"formula": "MgRuGe4", "space_group": "I4/mcm", "property": "plasma frequency and Fermi velocity", "method": {"name": "r²SCAN", "program": "The DFT code and BoltzTraP2 26.3.1", "known_error": "In our tests on 28 metals, its plasma frequencies missed the measured ones by 13% in the median and were mostly too high, most of all in the magnets Fe and FeSn, at 1.7 and 2.6 times the measured."}, "notes": ["BoltzTraP2 interpolated the bands from 657 irreducible k-points. The sums over the Fermi surface are at 300 K, without spin–orbit coupling. The plasma frequency is Drude's, unscreened. All electrons are taken to have one mean free path λ, which isn't calculated. Correlations that make electrons heavier are left out."], "caution": "Some of these results are doubtful; see the notes after them.", "structure": {"cell": {"a": 6.203, "c": 10.557}, "sites": [["Mg", "4c", 0, 0, 0], ["Ru", "4a", 0, 0, 0.25], ["Ge", "16l", 0.1461, 0.6461, 0.1432]], "relaxed_in": "r²SCAN", "starting_structure": "a calculated one, made by putting other elements into a structure from the Materials Project or the Crystallography Open Database and relaxing it with the learned potential PET-OMat"}, "values": {"plasma_frequency_eV": 3.26, "rms_fermi_velocity_1e5_m_per_s": 7.6, "resistivity_times_mean_free_path_1e-16_ohm_m2": 39.8, "lowest_plasma_frequency_eV": 1.48, "highest_plasma_frequency_eV": 5.24, "resistivity_times_mean_free_path_along_best_axis_1e-16_ohm_m2": 17.0, "resistivity_times_mean_free_path_along_worst_axis_1e-16_ohm_m2": 120}, "ground_state": {"method": "r²SCAN", "program": "dft", "energy_above_hull_meV_per_atom": 72, "magnetic_order": "none"}, "notes_on_the_results": {"notes": ["The plasma frequency is 1.48 eV in the ab plane and 5.24 along c, with a root mean square of 3.26. On their own k-mesh, these sums have 0.12 states per eV and atom at the Fermi level.", "The resistivity times λ is 120 × 10⁻¹⁶ Ω m² in the ab plane and 17.0 along c, with a harmonic mean of 39.8.", "Its free electrons move almost only along one direction. Such a metal often opens a gap by a Peierls distortion, which needs a larger cell or less symmetry than the relaxation allows."]}, "run_times": {"this_property": ["r²SCAN single point with band energies (12 atoms, 245 k-points, bands at 50 k-points): 17 s on 4 vCPUs (AMD EPYC).", "r²SCAN single point with band energies, 6 runs (12 atoms, 245 k-points): from 11 s (bands at 105 k-points) to 30 s (bands at 657 k-points) on 16 vCPUs (AMD EPYC), summing to 2.2 min.", "BoltzTraP2, band interpolation and Boltzmann transport, 4 runs (12 atoms, 5 bands): from 9 s (50 irreducible k-points) to 12 s (657 irreducible k-points) on 4 vCPUs (AMD EPYC), summing to 43 s.", "Together these used 39 vCPU-minutes."]}}